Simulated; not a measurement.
{"formula": "GeV4Te4S4", "space_group": "F-43m", "property": "band gap and magnetic moments under pressure", "method": {"name": "r²SCAN, from cells of slightly less and more volume with the shape and atoms relaxed, at 0 K", "program": "dft", "known_error": "In our tests of r²SCAN on nine mostly stiff crystals without moments, the gap's dE/d ln V was on average 1.0 eV from the measured one and its dE/dP 7 meV per GPa, though a soft crystal's error per GPa can be many times that, and those tests say nothing of a magnet's slopes."}, "notes": ["The slopes leave out spin–orbit coupling, which can change them.", "The remaining notes are on the crystal's structure and ground state.", "r²SCAN can choose the wrong magnetic order, or give one to a crystal that really has none."], "caution": "Some of these results are doubtful; see the notes after them.", "values": {"gap_slope_with_pressure_meV_per_GPa": -9.6, "gap_slope_with_log_volume_eV": 0.39, "least_direct_gap_slope_with_log_volume_eV": -0.63, "log_moment_slope_with_log_volume": 1.24, "hydrostatic_bulk_modulus_GPa": 40.2}, "structure": {"cell": {"a": 10.773}, "sites": [["Ge", "4a", 0, 0, 0], ["V", "16e", 0.402, 0.402, 0.402], ["Te", "16e", 0.1372, 0.1372, 0.1372], ["S", "16e", 0.6158, 0.6158, 0.6158]], "relaxed_in": "r²SCAN", "starting_structure": "a calculated one, made by putting other elements into a structure from the Materials Project or the Crystallography Open Database and relaxing it with the learned potential PET-OMat"}, "ground_state": {"method": "r²SCAN", "program": "dft", "energy_above_hull_meV_per_atom": 68, "band_gap_eV": 0.12, "band_gap_with_spin_orbit_eV": 0.08, "magnetic_order": "antiferromagnetic"}, "notes_on_the_results": {"notes": ["With 1% less and more volume (steps of 0.01 in ln V), and the shape and atoms relaxed, in the same magnetic order, the pressure changes by +0.41 and −0.40 GPa, which is a bulk modulus of 40.2 GPa.", "The r²SCAN gap changes by −4 meV when squeezed and by +4 meV when stretched, so dE/d ln V is 0.39 eV and dE/dP is −9.6 meV per GPa.", "The least direct gap changes by +6 meV when squeezed and by −6 meV when stretched, so its dE/d ln V is −0.63 eV and its dE/dP is 15.6 meV per GPa.", "The integral of the spin density's size, which is 0.60 μB per atom, changes by −1.27% when squeezed and by +1.20% when stretched, so d ln m/d ln V is 1.24.", "A slope of under 1 eV in the volume is within the method's error, so even its sign is unsure.", "The remaining notes are on the crystal's structure and ground state.", "In its magnetic order, a distortion strains the crystal by up to 1.1% and shifts atoms by up to 0.02 Å, which is averaged out in the structure that is given.", "The ground state's band edges weren't searched for again with spin–orbit coupling, so its gap with that may be too wide.", "Calculated moments can open a gap as narrow as this crystal's in one that is really a metal, as r²SCAN's do in TaSe₂, though a real gap may also be wider."]}, "run_times": {"this_property": ["r²SCAN relaxation in a fixed cell, 5 runs (26 atoms, 64 k-points, spin-polarised): from 23 s (1 step) to 77 s (6 steps) on 16 vCPUs (AMD EPYC), summing to 3.8 min.", "r²SCAN single point with band energies, 3 runs (26 atoms, 64 k-points, bands at 64 k-points, spin-polarised): 75 to 85 s each on 16 vCPUs (AMD EPYC), summing to 4.0 min.", "Together these used 2.1 vCPU-hours."]}}